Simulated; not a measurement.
{"formula": "K2AgPu2S6", "space_group": "C2/m", "property": "magnetic ordering temperature, exchange couplings and magnons", "method": {"name": "r²SCAN+rVV10 fit to collinear orders' energies, with a classical Monte Carlo", "program": "The DFT code and UppASD 6.0.2", "known_error": "Our tests had too few crystals with such spins to give its error."}, "notes": ["These values belong to the calculated collinear order, which may well not be the real one, and another order would have others.", "The couplings are from the energies of collinear orders, with the relaxed crystal held. 16 runs were made, in cells of up to 22 atoms. The k-meshes have 30 to 80 points.", "The Curie–Weiss temperature is much rougher than an ordering temperature, and can have the wrong sign where couplings compete.", "With the same couplings, quantum spins S would have mean-field and Curie–Weiss temperatures (S + 1)/S times as large as these classical ones.", "The remaining notes are on the crystal's structure and ground state.", "A partly filled 5f shell has several states in r²SCAN, and a calculation can end in one that is up to 0.1 eV per atom above the lowest, with another gap and another ranking of the magnetic orders.", "r²SCAN puts the filled 5f levels of plutonium too high and the empty ones too low, so the real gap may be much wider than r²SCAN's.", "With spin–orbit coupling a gap in r²SCAN+rVV10 is usually too narrow, so it needn't be nearer the real one than the gap without.", "r²SCAN+rVV10 can choose the wrong magnetic order, or give one to a crystal that really has none."], "caution": "Some of these results are doubtful; see the notes after them.", "values": {"curie_temperature_K": null}, "structure": {"cell": {"a": 6.622, "b": 12.192, "c": 7.72, "beta": 105.96}, "sites": [["K", "4g", 0, 0.1563, 0], ["Ag", "2c", 0, 0, 0.5], ["Pu", "4h", 0, 0.336, 0.5], ["S", "4i", 0.2632, 0, 0.3128], ["S", "8j", 0.2362, 0.1791, 0.7017]], "relaxed_in": "r²SCAN+rVV10", "starting_structure": "a calculated one from the Alexandria database"}, "ground_state": {"method": "r²SCAN+rVV10", "program": "dft", "energy_above_hull_meV_per_atom": 115, "magnetic_order": "ferromagnetic", "kind_of_order_is_decided_in_this_method": false}, "notes_on_the_results": {"notes": ["Because of the f moments of Pu, none of the figures below is given as a value.", "They are fitted to E = −Σ J e·e over pairs of unit vectors, so a positive J favours parallel spins. There are 7 couplings, out to 7.8 Å, which take in those of longer bonds. Of the couplings, 1 is too small to tell from none, and taken as none. The fit misses the energies by 0.45 meV per spin, where those energies span 120 meV per spin. The spins are Pu 3.5 μB, by the orders' net moments. Spin–orbit coupling is left out, and the functional describes the f moments of Pu badly, so what follows may be far from the truth.", "The chief couplings in meV, each with the first atom's number of such neighbours: Pu–Pu +19.7 (2 at 3.92 Å), +28.0 (1 at 4.00 Å), −2.0 (2 at 6.62 Å), +11.0 (4 at 6.94 Å), +21.4 (2 at 7.74 Å), +0.32 (2 at 7.80 Å).", "All of one atom's couplings add up to: Pu +151 meV.", "In the model this order is stable against every small turn, so no spiral, canting or other order lies lower.", "In a classical Monte Carlo (UppASD) it orders at 361 K, against 584 K in mean field. In one direction its order has next to no stiffness, since its layers or chains are hardly coupled or since couplings cancel, and a lone layer or chain of such spins never quite orders. So the Monte Carlo's figure is only an estimate: the temperature at which the order spreads across the finite sample that was simulated, or across one of its layers. Whether and where the real crystal orders would depend on its anisotropy and on quantum fluctuations, which are left out. The Curie–Weiss temperature is +584 K for these classical spins.", "Magnons, by UppASD's linear spin-wave theory without anisotropy: their band is 136 meV wide, and the stiffness D of ħω = Dq² is 177 meV Å², the geometric mean of three principal values that run from 10 to 750. That is an exchange stiffness A of 1.7 pJ/m.", "The remaining notes are on the crystal's structure and ground state.", "The ground state's moments on plutonium are the spins alone, without the orbital moments that spin–orbit coupling brings. The real moments on plutonium, and their order, may be quite different, or they may vanish.", "The magnetic order is undecided, since the lowest states are too close to rank with confidence."]}, "run_times": {"this_property": ["r²SCAN+rVV10 single point, 16 runs (spin-polarised): from 25 s (22 atoms, 40 k-points) to 11 min (22 atoms, 36 k-points) on 16 vCPUs, summing to 63 min.", "UppASD, classical Heisenberg Monte Carlo temperature scan with the model's ground state and spin waves (2 spins and 13 couplings per cell, supercells of some thousands of spins): 29 s on 16 vCPUs (AMD EPYC).", "Together these used 17 vCPU-hours."]}}